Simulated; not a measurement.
{"material": "Ta(110) on TiN(001) (rock salt structure)", "family": "metal films on conducting carbides and nitrides", "design": {"metal": "Ta(110)", "substrate": "TiN(001)"}, "interface": "Ta(110) on TiN(001) (rock salt structure)", "metal_structure": "bcc", "model": "A clean film on a clean face, at 0 K. It is strained to a common cell with at least six of its atoms to a layer, and never to a smaller one or a multiple of that, even where the two lattices match, so it usually meets the face at many different sites. The work of adhesion is the work to part them, or twice the metal's surface energy if that is less. The contact angle follows from it by the Young–Dupré equation.", "method": "r²SCAN+rVV10 with PAW at 450 eV, in the DFT code. The learned potential PET-MAD searched for the face's reconstruction and the film's placing, and DFT relaxed the lowest that it found, with the ceramic's lower half held and the film's outer layers rigid. There is no dipole correction. Each material's crystal and surface energy, and an insulator's band edges, were calculated once beforehand, and aren't among this design's timed runs.", "check_against_measurements": {"summary": "The work of adhesion was compared with published wetting, mostly read at second hand (Samsonov 1980, Xiao 1996, Nicholas 1998, Frage 2002, and others). Nearly all is of liquid drops, whose works were divided by 0.78, the median ratio of the liquids' measured tensions to the calculated surface energies. Only six pairs on these crystals were scored, too few for a verdict. Changes between Ag, Cu, Co and Ni on TiN were 0.89 J/m² off, against 1.68 for predicting none. The one change of substrate was 2.7 J/m² off, against a single doubtful angle for Co on ZrN, so the least change is supported only for a change of metal. On TiN and TiC, Ag, Cu, Co and Sn came out 0.5 to 1.2 J/m² too high. Pairs that reacted in the laboratory or were disputed were left out, though some are allowed here, such as Co on TiC. The angle was not scored, and the height is unchecked. Those six are all on the rock salt structure. Two that were found later, Cu on Mo₂C and Ag on Ti₂SnC, were missed by 0.1 and 0.2 J/m². The second was calculated to wet fully, so its value is just twice silver's surface energy. The other structures are unchecked, as are films of Sb, Bi and compounds.", "properties": {"work of adhesion": {"bar": "missed, with an error in a change of 1.30 J/m² where at most 0.45 was allowed, on 4 independent changes where 8 were needed", "least_change_taken_as_resolved": "1.5 J/m²"}}}, "work_of_adhesion_J_per_m2": 2.78, "work_to_part_J_per_m2": 2.78, "work_to_part_before_sides_relax_J_per_m2": 3.9, "work_to_part_by_PET_MAD_J_per_m2": 2.03, "contact_angle_degrees": 91, "metal_surface_energy_J_per_m2": 2.86, "ceramic_surface_energy_mean_of_both_faces_J_per_m2": 1.86, "first_layer_above_highest_ceramic_atom_angstrom": 1.6, "first_layer_to_nearest_ceramic_atom": {"Ta–Ti": {"least_angstrom": 2.67, "mean_angstrom": 2.8}, "Ta–N": {"least_angstrom": 2.19, "mean_angstrom": 2.51}}, "area_angstrom2": 89.3, "film_principal_strains": [-0.0045, -0.027], "angle_as_laid_between_film_shortest_in_plane_bond_and_face_shortest_repeat_degrees": 26.6, "k_mesh": [3, 3, 1], "structure_relaxed_by_PET_MAD": {"cell_angstrom": [[-5.975, 5.975, 0.0], [-8.963, -5.975, 0.0], [0.0, 0.0, 26.966]], "elements": ["Ti", "Ti", "Ti", "Ti", "Ti", "Ti", "Ti", "Ti", "Ti", "Ti", "N", "N", "N", "N", "N", "N", "N", "N", "N", "N", "Ti", "Ti", "Ti", "Ti", "Ti", "Ti", "Ti", "Ti", "Ti", "Ti", "N", "N", "N", "N", "N", "N", "N", "N", "N", "N", "Ti", "Ti", "Ti", "Ti", "Ti", "Ti", "Ti", "Ti", "Ti", "Ti", "N", "N", "N", "N", "N", "N", "N", "N", "N", "N", "Ti", "Ti", "Ti", "Ti", "Ti", "Ti", "Ti", "Ti", "Ti", "Ti", "N", "N", "N", "N", "N", "N", "N", "N", "N", "N", "Ta", "Ta", "Ta", "Ta", "Ta", "Ta", "Ta", "Ta", "Ta", "Ta", "Ta", "Ta", "Ta", "Ta", "Ta", "Ta", "Ta", "Ta", "Ta", "Ta", "Ta", "Ta", "Ta", "Ta", "Ta", "Ta", "Ta", "Ta", "Ta", "Ta", "Ta", "Ta", "Ta", "Ta", "Ta", "Ta", "Ta", "Ta", "Ta", "Ta", "Ta", "Ta", "Ta", "Ta", "Ta", "Ta", "Ta", "Ta"], "positions_angstrom": [[-10.457, 1.493, 5.66], [-7.469, -1.494, 5.66], [-7.469, 1.493, 5.66], [-7.469, 4.481, 5.66], [-4.482, -1.494, 5.66], [-4.482, 1.493, 5.66], [-4.482, 4.481, 5.66], [-1.494, 1.493, 5.66], [-10.457, -1.494, 5.66], [-7.469, -4.482, 5.66], [-5.976, -2.988, 5.5], [-8.963, -0.0, 5.5], [-8.963, 2.987, 5.5], [-2.988, -0.0, 5.5], [-5.976, -0.0, 5.5], [-5.976, 2.987, 5.5], [-5.976, 5.975, 5.5], [-2.988, 2.987, 5.5], [-11.951, -0.0, 5.5], [-8.963, -2.988, 5.5], [-11.95, 0.0, 7.657], [-8.963, -2.988, 7.657], [-8.963, -0.0, 7.657], [-8.963, 2.988, 7.657], [-5.975, -2.988, 7.657], [-5.975, 0.0, 7.657], [-5.975, 2.988, 7.657], [-2.988, 0.0, 7.657], [-2.988, 2.988, 7.657], [0.0, 0.0, 7.657], [-10.457, 1.494, 7.657], [-7.469, -1.494, 7.657], [-7.469, 1.494, 7.657], [-7.469, 4.481, 7.657], [-4.482, -1.494, 7.657], [-4.482, 1.494, 7.657], [-4.482, 4.481, 7.657], [-1.494, 1.494, 7.657], [-10.457, -1.494, 7.657], [-7.469, -4.482, 7.657], [-10.466, 1.488, 9.648], [-7.445, -1.505, 9.743], [-7.493, 1.494, 9.754], [-7.461, 4.508, 9.79], [-4.468, -1.511, 9.762], [-4.485, 1.486, 9.782], [-4.478, 4.511, 9.791], [-1.512, 1.48, 9.8], [-10.449, -1.478, 9.775], [-7.472, -4.478, 9.78], [-5.966, -3.0, 9.788], [-8.957, -0.004, 9.748], [-8.962, 2.986, 9.752], [-2.99, -0.004, 9.857], [-5.968, -0.003, 9.766], [-5.974, 2.997, 9.772], [-0.003, 0.012, 9.868], [-2.989, 2.992, 9.786], [-11.944, 0.009, 9.785], [-8.966, -2.99, 9.769], [-11.916, -0.028, 11.853], [-8.998, -2.999, 11.812], [-8.835, -0.066, 11.79], [-8.96, 2.995, 11.788], [-6.005, -2.978, 11.88], [-5.957, -0.016, 11.812], [-5.989, 2.991, 11.817], [-3.047, -0.038, 12.074], [-3.007, 3.011, 11.847], [-5.935, 6.035, 12.09], [-10.371, 1.61, 12.735], [-7.421, -1.511, 11.973], [-7.523, 1.49, 11.875], [-7.47, 4.435, 11.985], [-4.481, -1.558, 11.892], [-4.545, 1.5, 11.926], [-4.436, 4.512, 11.942], [-1.55, 1.528, 11.982], [-10.383, -1.449, 11.904], [-7.456, -4.429, 11.964], [-8.458, 1.387, 14.125], [-10.476, 3.453, 14.194], [-11.603, 0.879, 14.383], [-13.083, -1.655, 14.106], [-12.714, 5.206, 14.31], [-13.728, 2.679, 14.311], [-14.868, 0.246, 14.854], [-16.232, -1.983, 14.137], [-15.968, 4.623, 14.106], [-16.812, 1.992, 14.15], [-18.194, -0.192, 14.839], [-20.029, 1.658, 14.101], [-6.91, 1.535, 16.632], [-8.884, 3.493, 16.688], [-10.109, 1.029, 16.68], [-11.348, -1.486, 16.672], [-10.972, 5.513, 16.795], [-12.114, 3.03, 16.68], [-13.256, 0.534, 16.861], [-14.576, -2.0, 16.722], [-14.133, 5.014, 16.633], [-15.344, 2.538, 16.735], [-16.577, 0.02, 16.92], [-18.603, 2.03, 16.71], [-8.506, 1.276, 19.136], [-10.498, 3.268, 19.136], [-11.743, 0.778, 19.136], [-12.988, -1.712, 19.136], [-12.49, 5.26, 19.136], [-13.734, 2.77, 19.136], [-14.979, 0.28, 19.136], [-16.224, -2.21, 19.136], [-15.726, 4.762, 19.136], [-16.971, 2.272, 19.136], [-18.216, -0.218, 19.136], [-20.208, 1.774, 19.136], [-6.888, 1.525, 21.466], [-8.88, 3.517, 21.466], [-10.124, 1.027, 21.466], [-11.369, -1.463, 21.466], [-10.871, 5.508, 21.466], [-12.116, 3.019, 21.466], [-13.361, 0.529, 21.466], [-14.606, -1.961, 21.466], [-14.108, 5.011, 21.466], [-15.353, 2.521, 21.466], [-16.598, 0.031, 21.466], [-18.589, 2.023, 21.466]]}, "structure_relaxed_by_DFT": {"cell_angstrom": [[-5.975, 5.975, 0.0], [-8.963, -5.975, 0.0], [0.0, 0.0, 26.966]], "elements": ["Ti", "Ti", "Ti", "Ti", "Ti", "Ti", "Ti", "Ti", "Ti", "Ti", "N", "N", "N", "N", "N", "N", "N", "N", "N", "N", "Ti", "Ti", "Ti", "Ti", "Ti", "Ti", "Ti", "Ti", "Ti", "Ti", "N", "N", "N", "N", "N", "N", "N", "N", "N", "N", "Ti", "Ti", "Ti", "Ti", "Ti", "Ti", "Ti", "Ti", "Ti", "Ti", "N", "N", "N", "N", "N", "N", "N", "N", "N", "N", "Ti", "Ti", "Ti", "Ti", "Ti", "Ti", "Ti", "Ti", "Ti", "Ti", "N", "N", "N", "N", "N", "N", "N", "N", "N", "N", "Ta", "Ta", "Ta", "Ta", "Ta", "Ta", "Ta", "Ta", "Ta", "Ta", "Ta", "Ta", "Ta", "Ta", "Ta", "Ta", "Ta", "Ta", "Ta", "Ta", "Ta", "Ta", "Ta", "Ta", "Ta", "Ta", "Ta", "Ta", "Ta", "Ta", "Ta", "Ta", "Ta", "Ta", "Ta", "Ta", "Ta", "Ta", "Ta", "Ta", "Ta", "Ta", "Ta", "Ta", "Ta", "Ta", "Ta", "Ta"], "positions_angstrom": [[-10.457, 1.493, 5.66], [-7.469, -1.494, 5.66], [-7.469, 1.493, 5.66], [-7.469, 4.481, 5.66], [-4.482, -1.494, 5.66], [-4.482, 1.493, 5.66], [-4.482, 4.481, 5.66], [-1.494, 1.493, 5.66], [-10.457, -1.494, 5.66], [-7.469, -4.482, 5.66], [-5.976, -2.988, 5.5], [-8.963, -0.0, 5.5], [-8.963, 2.987, 5.5], [-2.988, -0.0, 5.5], [-5.976, -0.0, 5.5], [-5.976, 2.987, 5.5], [-5.976, 5.975, 5.5], [-2.988, 2.987, 5.5], [-11.951, -0.0, 5.5], [-8.963, -2.988, 5.5], [-11.95, 0.0, 7.657], [-8.963, -2.988, 7.657], [-8.963, 0.0, 7.657], [-8.963, 2.988, 7.657], [-5.975, -2.988, 7.657], [-5.975, 0.0, 7.657], [-5.975, 2.988, 7.657], [-2.988, 0.0, 7.657], [-2.988, 2.988, 7.657], [0.0, 0.0, 7.657], [-10.457, 1.494, 7.657], [-7.469, -1.494, 7.657], [-7.469, 1.494, 7.657], [-7.469, 4.481, 7.657], [-4.482, -1.494, 7.657], [-4.482, 1.494, 7.657], [-4.482, 4.481, 7.657], [-1.494, 1.494, 7.657], [-10.457, -1.494, 7.657], [-7.469, -4.482, 7.657], [-10.459, 1.494, 9.647], [-7.446, -1.507, 9.76], [-7.498, 1.497, 9.77], [-7.464, 4.502, 9.769], [-4.466, -1.518, 9.732], [-4.488, 1.491, 9.767], [-4.478, 4.508, 9.779], [-1.501, 1.483, 9.78], [-10.445, -1.481, 9.783], [-7.466, -4.48, 9.765], [-5.966, -3.004, 9.793], [-8.957, -0.001, 9.763], [-8.967, 2.983, 9.778], [-2.988, 0.003, 9.827], [-5.97, 0.001, 9.763], [-5.975, 3.001, 9.76], [-0.004, 0.007, 9.854], [-2.988, 2.993, 9.775], [-11.937, 0.012, 9.791], [-8.96, -2.991, 9.776], [-11.934, -0.041, 11.85], [-8.986, -3.014, 11.834], [-8.828, -0.077, 11.81], [-8.977, 3.031, 11.832], [-6.025, -2.961, 11.888], [-5.918, -0.032, 11.809], [-5.969, 2.997, 11.782], [-3.03, 0.007, 11.953], [-3.0, 2.996, 11.827], [-5.956, 6.03, 12.044], [-10.419, 1.597, 12.694], [-7.407, -1.486, 11.933], [-7.548, 1.496, 11.88], [-7.463, 4.439, 11.964], [-4.477, -1.545, 11.856], [-4.557, 1.507, 11.89], [-4.43, 4.505, 11.922], [-1.55, 1.513, 11.953], [-10.382, -1.442, 11.905], [-7.453, -4.438, 11.938], [-8.522, 1.362, 14.128], [-10.551, 3.324, 14.272], [-11.672, 0.826, 14.364], [-13.113, -1.69, 14.083], [-12.757, 5.162, 14.263], [-13.777, 2.646, 14.365], [-14.873, 0.208, 14.841], [-16.27, -1.967, 14.121], [-16.011, 4.568, 14.105], [-16.837, 1.896, 14.12], [-18.344, -0.269, 14.729], [-20.085, 1.666, 14.088], [-6.953, 1.487, 16.591], [-8.93, 3.449, 16.674], [-10.17, 0.984, 16.653], [-11.408, -1.512, 16.648], [-11.008, 5.47, 16.757], [-12.178, 3.001, 16.689], [-13.313, 0.508, 16.837], [-14.639, -2.047, 16.683], [-14.178, 4.992, 16.618], [-15.405, 2.507, 16.72], [-16.659, -0.03, 16.849], [-18.631, 1.988, 16.645], [-8.555, 1.237, 19.055], [-10.547, 3.229, 19.055], [-11.792, 0.739, 19.055], [-13.037, -1.75, 19.055], [-12.539, 5.221, 19.055], [-13.784, 2.731, 19.055], [-15.028, 0.241, 19.055], [-16.273, -2.248, 19.055], [-15.775, 4.723, 19.055], [-17.02, 2.233, 19.055], [-18.265, -0.257, 19.055], [-20.257, 1.735, 19.055], [-6.937, 1.486, 21.385], [-8.929, 3.478, 21.385], [-10.174, 0.988, 21.385], [-11.418, -1.502, 21.385], [-10.92, 5.47, 21.385], [-12.165, 2.98, 21.385], [-13.41, 0.49, 21.385], [-14.655, -2.0, 21.385], [-14.157, 4.972, 21.385], [-15.402, 2.482, 21.385], [-16.647, -0.008, 21.385], [-18.638, 1.984, 21.385]]}, "notes_on_the_results": {"warnings": ["The ceramic's highest atom, from which the height is taken, is one N that stands 0.77 Å higher than the top of the bare face. It needn't have risen alone."]}, "run_times": ["search of a film's placings with PET-MAD (128 atoms): 64 s on 16 vCPUs (Intel Xeon).", "r²SCAN+rVV10 relaxation of a slab, 5 runs (48 to 128 atoms): 44 to 404 s each on 16 vCPUs (AMD EPYC, Intel Xeon)."]}